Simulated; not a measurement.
{"formula": "C4H6S4", "space_group": "P2_1/c", "property": "effective masses", "method": {"name": "r²SCAN+rVV10 without spin–orbit coupling or phonons, as the bare bands' conductivity masses, averaged over each edge's carriers at 300 K", "program": "The DFT code and BoltzTraP2 26.3.1", "known_error": "We have no test on crystals of molecules, whose masses depend strongly on the functional, and whose real carriers often hop as small polarons."}, "notes": ["A carrier's mass is the harmonic mean over directions.", "The distance to the next band is the least at one k-point, among the states within 0.1 eV of the edge.", "Coordinates of k are in the reciprocal axes of the conventional cell."], "caution": "Some of these results are doubtful; see the notes after them.", "structure": {"cell": {"a": 3.839, "b": 11.482, "c": 8.026, "beta": 98.48}, "sites": [["C", "4e", 0.0463, 0.1251, 0.1472], ["C", "4e", 0.419, 0.0061, 0.4096], ["H", "4e", 0.0979, 0.7058, 0.386], ["H", "4e", 0.1273, 0.5498, 0.3741], ["H", "4e", 0.2611, 0.1167, 0.073], ["S", "4e", 0.212, 0.1383, 0.3668], ["S", "4e", 0.4402, 0.5988, 0.7712]], "relaxed_in": "r²SCAN+rVV10", "starting_structure": "a measured one from the Crystallography Open Database"}, "values": {"electron_mass_mₑ": 2.7, "electron_masses_by_direction_mₑ": {"at 7° from c": 1.9, "along b": 3.1, "at 7° from the normal to the bc plane": 3.7}, "electron_density_of_states_mass_mₑ": 2.6, "effective_density_of_conduction_states_at_300_K_per_cm3": 1.1e+20, "conduction_bottom_at": "zone-boundary point k = (0.5, 0, 0)", "distance_to_the_next_conduction_band_eV": 0.0, "hole_mass_mₑ": 3.0, "hole_masses_by_direction_mₑ": {"at 12° from the normal to the ab plane": 1.6, "at 12° from a": 4.7, "along b": 7.0}, "hole_density_of_states_mass_mₑ": 4.6, "effective_density_of_valence_states_at_300_K_per_cm3": 2.5e+20, "valence_top_at": "near k = (0.05, 0.05, 0.42)", "distance_to_the_next_valence_band_eV": 0.0}, "ground_state": {"method": "r²SCAN+rVV10", "program": "dft", "energy_above_hull_meV_per_atom": 152, "magnetic_order": "none"}, "notes_on_the_results": {"notes": ["The gap of these bands, 1.06 eV, is well under HSE06's with spin–orbit coupling, 1.79, so their edges may be other states than the real ones, or have other shapes.", "The remaining notes are on the crystal's structure and ground state.", "Its volume ends 7% smaller than in the measured structure from which it began. The calculation leaves out thermal and zero-point expansion.", "In our tests on crystals of molecules, so narrow a gap in r²SCAN+rVV10 was typically 25 to 40% narrower than HSE06's, which may itself be too narrow."]}, "run_times": {"this_property": ["r²SCAN+rVV10 single point with band energies, 5 runs (28 atoms, 24 k-points): from 16 s (bands at 62 k-points) to 18 s (bands at 197 k-points) on 16 vCPUs (AMD EPYC), summing to 84 s.", "r²SCAN+rVV10 single point with band energies (28 atoms, 24 k-points, bands at 1 k-point): 9 s on 4 vCPUs (Intel Xeon).", "BoltzTraP2, band interpolation and Boltzmann transport (28 atoms, 6 bands, 508 irreducible k-points): 5 s on 4 vCPUs (AMD EPYC).", "Together these used 23 vCPU-minutes."]}}